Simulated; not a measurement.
{"formula": "Rb3NpCl7", "space_group": "Cm", "property": "band gap", "method": {"name": "HSE06, without phonons or spin–orbit coupling", "program": "dft", "known_error": "We have no test on such magnets, and in our tests on four magnetic dioxides of actinides HSE06 missed the measured gap by 0.3 eV on average."}, "notes": ["The least direct gap is taken within one spin.", "Spin–orbit coupling, which is left out, splits a partly filled f shell, and may change this gap markedly.", "Coordinates of k are in the reciprocal axes of the conventional cell.", "The remaining notes are on the crystal's structure and ground state.", "A partly filled 5f shell has several states in r²SCAN, and a calculation can end in one that is up to 0.1 eV per atom above the lowest, with another gap and another ranking of the magnetic orders.", "The ground state's moments on neptunium are the spins alone, without the orbital moments that spin–orbit coupling brings. The real moments on neptunium, and their order, may be quite different, or they may vanish.", "r²SCAN puts the filled 5f levels of neptunium too high and the empty ones too low, so the real gap may be much wider than r²SCAN's, as it was by 1.5 to 2 eV in our tests of three dioxides.", "r²SCAN+rVV10 can choose the wrong magnetic order, or give one to a crystal that really has none."], "caution": "The crystal's structure or ground state is in some doubt; see the notes after the results.", "values": {"band_gap_eV": 2.96, "gap_type": "indirect", "valence_top_at": "zone-boundary point k = (0, 0, 0.5)", "conduction_bottom_at": "zone-boundary point k = (1, 0, −0.5)", "least_direct_gap_eV": 3.01, "least_direct_gap_at": "zone-boundary point k = (0, 0, 0.5)", "band_gap_with_spin_orbit_eV": null}, "structure": {"cell": {"a": 11.1, "b": 9.898, "c": 8.382, "beta": 127.86}, "sites": [["Rb", "2a", 0, 0, 0], ["Rb", "4b", 0.0157, 0.2799, 0.5953], ["Np", "2a", 0.5582, 0, 0.1431], ["Cl", "2a", 0.3648, 0, 0.2286], ["Cl", "2a", 0.7098, 0, 0.9926], ["Cl", "2a", 0.8622, 0, 0.5151], ["Cl", "4b", 0.1283, 0.2521, 0.3166], ["Cl", "4b", 0.3732, 0.1708, 0.8407]], "relaxed_in": "r²SCAN+rVV10", "starting_structure": "a calculated one from the Alexandria database"}, "ground_state": {"method": "r²SCAN+rVV10", "program": "dft", "energy_above_hull_meV_per_atom": 61, "band_gap_eV": 1.56, "band_gap_with_spin_orbit_eV": 1.46, "magnetic_order": "ferromagnetic", "kind_of_order_is_decided_in_this_method": false}, "notes_on_the_results": {"notes": ["Both edges belong to the majority spin.", "HSE06 with spin–orbit coupling isn't set up here for magnets. The change that the coupling makes in r²SCAN+rVV10 would leave a gap of 2.86 eV, but what it does to this partly filled shell there needn't hold in HSE06.", "The remaining notes are on the crystal's structure and ground state.", "The magnetic order is undecided, since the lowest states are too close to rank with confidence. The spins lie 7.4 Å or more apart and hardly couple, so they would be paramagnetic at all but the lowest temperatures."]}, "run_times": {"this_property": ["HSE06 single point with band energies, 2 runs (11 atoms, 3×3×3 k-mesh, bands at 5 k-points, spin-polarised): 4.9 to 6.2 min each on 16 vCPUs (Intel Xeon).", "PBEsol+U single point, 2 runs (11 atoms, 2×2×2 k-mesh, spin-polarised): 10 to 23 s each on 4 vCPUs (Intel Xeon).", "PBEsol+U search for the lowest filling of the orbitals (11 atoms, 2×2×2 k-mesh, spin-polarised, light settings): 94 s on 4 vCPUs (Intel Xeon).", "Together these used 3.1 vCPU-hours."]}}